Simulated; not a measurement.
{"formula": "La3CoGa10", "space_group": "Pmmm", "property": "plasma frequency and Fermi velocity", "method": {"name": "r²SCAN", "program": "The DFT code and BoltzTraP2 26.3.1", "known_error": "In our tests on 28 metals, its plasma frequencies missed the measured ones by 13% in the median and were mostly too high, most of all in the magnets Fe and FeSn, at 1.7 and 2.6 times the measured."}, "notes": ["BoltzTraP2 interpolated the bands from 342 irreducible k-points. The sums over the Fermi surface are at 300 K, without spin–orbit coupling. The plasma frequency is Drude's, unscreened. All electrons are taken to have one mean free path λ, which isn't calculated. Correlations that make electrons heavier are left out.", "The remaining notes are on the crystal's structure and ground state.", "r²SCAN puts the magnetic metals Cr, Fe and Co too low in energy beside many of their compounds, so one that has been made can seem unstable, most of all where that element is among its competing phases."], "structure": {"cell": {"a": 4.281, "b": 4.33, "c": 15.39}, "sites": [["La", "1a", 0, 0, 0], ["La", "2s", 0.5, 0, 0.2569], ["Co", "1d", 0.5, 0, 0.5], ["Ga", "2q", 0, 0, 0.418], ["Ga", "2r", 0, 0.5, 0.1589], ["Ga", "2r", 0, 0.5, 0.3177], ["Ga", "2t", 0.5, 0.5, 0.0811], ["Ga", "2t", 0.5, 0.5, 0.4181]], "relaxed_in": "r²SCAN", "starting_structure": "a guess, made by putting other elements into another crystal's structure, and relaxing or resizing it with learned potentials"}, "values": {"plasma_frequency_eV": 3.04, "rms_fermi_velocity_1e5_m_per_s": 4.66, "resistivity_times_mean_free_path_1e-16_ohm_m2": 26.2, "lowest_plasma_frequency_eV": 1.79, "highest_plasma_frequency_eV": 3.59, "resistivity_times_mean_free_path_along_best_axis_1e-16_ohm_m2": 19.6, "resistivity_times_mean_free_path_along_worst_axis_1e-16_ohm_m2": 73.7}, "ground_state": {"method": "r²SCAN", "program": "dft", "energy_above_hull_meV_per_atom": 2, "magnetic_order": "none"}, "notes_on_the_results": {"notes": ["The plasma frequency is 3.59 eV along b, 3.42 along a and 1.79 along c, with a root mean square of 3.04. On their own k-mesh, these sums have 0.33 states per eV and atom at the Fermi level.", "The resistivity times λ is 19.6 × 10⁻¹⁶ Ω m² along b, 20.1 along a and 73.7 along c, with a harmonic mean of 26.2."]}, "run_times": {"this_property": ["r²SCAN single point with band energies, 5 runs (14 atoms, 168 k-points): from 12 s (bands at 66 k-points) to 33 s (bands at 320 k-points) on 16 vCPUs (AMD EPYC), summing to 1.9 min.", "BoltzTraP2, band interpolation and Boltzmann transport, 3 runs (14 atoms, 7 bands): from 3 s (66 irreducible k-points) to 3 s (342 irreducible k-points) on 4 vCPUs (AMD EPYC), summing to 9 s.", "Together these used 32 vCPU-minutes."]}}